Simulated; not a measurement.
{"formula": "NiPtSb", "space_group": "P2_1/m", "property": "orbital make-up of the electronic states", "method": {"name": "r²SCAN, with Löwdin's projections of the states", "program": "our DFT code", "known_error": "In our tests on 61 crystals, our DFT code and VASP agreed within 0.05 eV on a centre and 1 point on a share nine times in ten, but another choice of orbitals often changes a share by 10 to 60% of itself, and typically moves a centre by 0.1 eV, or by 0.3 for an early metal's d and 0.7 for a metal's p."}, "notes": ["Our DFT code projects the states on free atoms' orbitals, made orthogonal by Löwdin's method, and our own script averages over energy, so counts and shares are approximate.", "A shell's centre is the mean energy of the middle 80% of its filled states, over all its element's atoms, and its marks are the means around their 10% and 90% points. Its count includes its share of the bonds, so a formally empty shell has one too.", "Energies are from the Fermi level, and states are counted down to −12 eV, or −17 for Sb 5s and Sb 5p. A shell may have gaps between its marks, so its centre is a mean and needn't be a level. Weight in a distant band can pull a mark far out, and the centre too.", "Densities of states are of both spins, and are converged to about 5%, except beside narrow peaks and in dips. Those at the Fermi level are averaged over about 0.1 eV, so beside a steep edge they take in its tail.", "The rest of the states lies in shells that aren't named, such as most elements' outer s, or in no orbital, as between the atoms. Most metals' empty p shells aren't projected on, so their neighbours' counts and shares take in part of that weight.", "These states are calculated without spin–orbit coupling, which would split Pt 5d and Sb 5p."], "structure": {"cell": {"a": 4.138, "b": 3.829, "c": 6.157, "beta": 102.24}, "sites": [["Ni", "2e", 0.2452, 0.25, 0.4926], ["Pt", "2e", 0.815, 0.25, 0.8407], ["Sb", "2e", 0.678, 0.25, 0.2376]], "relaxed_in": "r²SCAN", "starting_structure": "a calculated one from the Alexandria database"}, "values": {"filled_shells": {"Ni 3d": {"electrons_per_atom": 9.0, "centre_eV": -2.07, "lower_mark_eV": -4.0, "upper_mark_eV": -1.0}, "Pt 5d": {"electrons_per_atom": 9.1, "centre_eV": -3.8, "lower_mark_eV": -6.0, "upper_mark_eV": -1.7}, "Sb 5s": {"electrons_per_atom": 1.6, "centre_eV": -10.82, "lower_mark_eV": -12.4, "upper_mark_eV": -4.1}, "Sb 5p": {"electrons_per_atom": 3.4, "centre_eV": -5.1, "lower_mark_eV": -7.4, "upper_mark_eV": -1.6}}, "states_at_the_fermi_level_per_eV_per_atom": 0.33, "mean_states_per_eV_per_atom_in_ranges_from_the_fermi_level": {"−1.5 to 0 eV": 0.8, "−0.3 to 0 eV": 0.33, "0 to 0.3 eV": 0.42, "0 to 1.5 eV": 0.43}, "shares_at_the_fermi_level_percent": {"Ni 3d": 37, "Sb 5p": 24, "Pt 5d": 21, "Sb 5s": 6, "the rest": 11}, "states_at_the_fermi_level_per_eV_per_atom_of_its_element": {"Ni 3d": 0.37, "Pt 5d": 0.21, "Sb 5s": 0.064, "Sb 5p": 0.24}}, "ground_state": {"method": "r²SCAN", "program": "our DFT code", "energy_above_hull_meV_per_atom": 83, "magnetic_order": "none"}, "notes_on_the_results": {"notes": ["Within 1.5 eV of the Fermi level the density of states, per eV and atom and averaged over about 0.1 eV, is highest (1.95) at the lower end of that range. Within 1.5 eV of the Fermi level it is lowest (0.33) at −0.20 eV."]}, "run_times": {"this_property": ["Our DFT code, r²SCAN single point with density of states (6 atoms, 486 k-points, 2,992-point k-mesh for the density of states): 19 s on 16 vCPUs (AMD EPYC)."]}}